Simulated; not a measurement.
{"formula": "SrCo2P2", "space_group": "I4/mmm", "property": "surface energy and work function", "of": {"face": "(1 0 3)", "termination": "Co, with P at 0.57 Å beneath it as cut"}, "method": {"name": "r²SCAN on a slab", "program": "dft", "known_error": "In our r²SCAN tests on four faces of Fe and Ni, work functions were 0.25 to 1.0 eV too low, and Fe's mean surface energy matched measurement; other magnets' are untested."}, "notes": ["Those differ slightly, which adds to the error of any difference between the runs, and can by itself fail a check.", "The slab was started in the crystal's magnetic order, and no other was tried at the face.", "The surface stress is rough: in our test on one face of a metal, it went from 0.8 to 1.9 N/m with the mesh and the thickness.", "The moments are sizes, for each element's outermost atoms, however deep those lie. Each is within a sphere whose radius is about 0.4 of its atom's shortest bond, so a change in that bond at the face changes the value by that alone.", "The cut breaks 13.1 Sr–P (3.21 Å), 6.5 Co–Co (2.68 Å) and 6.5 Co–P (2.19 Å) bonds per nm², for the two new faces together.", "The slab is bare and stoichiometric. A learned potential (PET-OMat) chose its cut and starting positions, from which r²SCAN relaxed it. A reconstruction may have been missed, and no other thickness was tried.", "The remaining notes are on the crystal's structure and ground state.", "r²SCAN can give a metal moments that are too large, or that the real one lacks, and can choose the wrong order."], "caution": "The crystal's structure or ground state is in some doubt; see the notes after the results.", "structure": {"cell": {"a": 3.792, "c": 11.457}, "sites": [["Sr", "2a", 0, 0, 0], ["Co", "4d", 0, 0.5, 0.25], ["P", "4e", 0, 0, 0.3462]], "relaxed_in": "r²SCAN", "starting_structure": "a measured one from the Crystallography Open Database", "slab": {"atoms": 20, "thickness_A": 10.8, "surface_cell": {"a": 3.79, "b": 8.29, "gamma": 103.2}}}, "values": {"surface_energy_J_per_m2": 0.98, "work_function_eV": 3.65, "tensile_surface_stress_averaged_over_directions_N_per_m": 0.7, "outer_atoms_move_out_from_slab_middle_A": {"Co": -0.24}, "moment_within_spheres_of_topmost_atoms_μB": {"Co": 1.12}, "their_moment_within_spheres_in_the_crystal_μB": {"Co": 0.57}}, "ground_state": {"method": "r²SCAN", "program": "dft", "energy_above_hull_meV_per_atom": 0, "magnetic_order": "ferromagnetic", "kind_of_order_is_decided_in_this_method": false}, "notes_on_the_results": {"notes": ["The remaining notes are on the crystal's structure and ground state.", "The magnetic order is undecided, since the lowest states are too close to rank with confidence."]}, "run_times": {"this_property": ["The learned potential PET-OMat, first guess at the structure, which DFT may not use (5 atoms): 8 s on 4 vCPUs (AMD EPYC).", "The learned potential PET-OMat, screening and relaxations of candidate slabs, 3 runs (at most 96 atoms): from 23 s (1 face) to 70 s (12 faces) on 16 vCPUs (Intel Xeon), summing to 2.0 min.", "r²SCAN relaxation in a fixed cell, 3 runs (spin-polarised, cell with vacuum): from 21 s (20 atoms, 49 k-points, 4 steps) to 65 s (20 atoms, 50 k-points, 6 steps) on 16 vCPUs (AMD EPYC), summing to 2.0 min.", "r²SCAN single point (20 atoms, 121 k-points, spin-polarised, cell with vacuum): 67 s on 16 vCPUs (AMD EPYC).", "r²SCAN single point, 7 runs (spin-polarised): from 35 s (5 atoms, 2,565 k-points) to 2.2 min (30 atoms, 72 k-points, cell with vacuum) on 16 vCPUs (AMD EPYC), summing to 7.6 min.", "r²SCAN relaxation in a fixed cell, with its SCF unconverged (30 atoms, 30 k-points, spin-polarised, cell with vacuum, 1 step): 20 min on 16 vCPUs (AMD EPYC).", "r²SCAN relaxation in a fixed cell (30 atoms, 30 k-points, spin-polarised, cell with vacuum, 6 steps): 34 min on 32 vCPUs (AMD EPYC).", "Together these used 27 vCPU-hours.", "These runs were for 4 cuts of its faces together."]}}